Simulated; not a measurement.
{"formula": "TbGa3", "space_group": "P6_3/mmc", "property": "electron–phonon coupling and superconductivity", "method": {"name": "Harmonic phonons and their coupling to the electrons by linear response in r²SCAN, without spin–orbit coupling, and then the isotropic Eliashberg equations, with an assumed μ* of 0.13, the conventional value (arXiv:cond-mat/9604124), which we take at the phonons' root mean square energy", "program": "our DFT code", "known_error": "In our tests on 39 superconductors it gave 0.3 to 5.5 times the measured transition temperature, and typically 1.3 times, on 20 its λ was typically 1.5 times the value inferred from experiment, and a few metals that hardly superconduct, or don't, got transitions of up to 12 K, but no crystal in those tests has 4f moments."}, "notes": ["The mesh of phonons stands for a supercell 13 Å wide. The electrons' smearing of 0.4 eV, with which the phonons were calculated, can hide a weak charge-density wave. For the sums over the Fermi surface, the phonons and their coupling were interpolated onto a much denser mesh.", "With an eighth of the points on the mesh for the Fermi surface, λ comes out within 1%. The full mesh's density of states is within 3% of the converged one. The phonons' own mesh wasn't refined. At q = (0, 0, 0.5) and q = (0.5, 0, 0.5) in the reciprocal axes of the cell that is given, where a distortion would double the primitive cell, the phonons are merely interpolated, so an instability there could be missed.", "The 4f moments of Tb, which would break the pairs and could remove any transition, are left out.", "A transition temperature of zero means that none was found down to 0.1 K.", "The remaining notes are on the crystal's structure and ground state.", "Tb is calculated as trivalent, with its 4f electrons held in the core, so their moment and levels are left out. Its PAW file is pslibrary's, regenerated with an added f projector that was set by agreement with VASP."], "values": {"electron_phonon_coupling_lambda": 0.35, "lambda_by_the_element_that_moves": {"Tb": 0.1, "Ga": 0.25}, "three_lowest_branches_share_of_lambda_percent": 20, "most_strongly_coupled_share_of_the_zone_that_gives_half_of_lambda_percent": 44, "superconducting_temperature_without_4f_moments_K": 0.0, "superconducting_temperature_at_other_mu_star_without_4f_moments_K": {"0.10": 0.24, "0.16": 0}, "superconducting_temperature_anisotropic_without_4f_moments_K": 0.0, "sommerfeld_coefficient_with_phonon_enhancement_mJ_per_K2_per_mol_of_formula_units": 3.1, "states_of_both_spins_at_fermi_level_per_eV_per_atom": 0.24, "plasma_energy_eV": 4.6, "root_mean_square_fermi_speed_1e6_m_per_s": 0.79, "coupling_weighted_logarithmic_mean_phonon_energy_meV": 14, "coupling_weighted_root_mean_square_phonon_energy_meV": 16, "lambda_times_mean_square_phonon_energy_meV2": 92, "phonon_energy_below_which_half_of_lambda_lies_meV": 15, "highest_phonon_energy_meV": 26}, "structure": {"cell": {"a": 6.286, "c": 4.478}, "sites": [["Tb", "2c", "1/3", "2/3", 0.25], ["Ga", "6h", 0.8552, 0.7104, 0.25]], "relaxed_in": "r²SCAN", "starting_structure": "a calculated one from the Materials Project"}, "ground_state": {"method": "r²SCAN", "program": "our DFT code", "energy_above_hull_meV_per_atom": 0, "magnetic_order_without_4f_moments": "none"}, "run_times": {"this_property": ["Our DFT code, r²SCAN single point, 2 runs (8 atoms): 9 s (704 k-points) and 12 s (80 k-points) on 4 vCPUs (Intel Xeon).", "Our DFT code, r²SCAN relaxation, 2 runs (8 atoms): 12 s (324 k-points, 5 steps) and 35 s (704 k-points, 6 steps) on 4 vCPUs.", "Our DFT code, r²SCAN DFPT electron–phonon coupling with its ground state, Boltzmann resistivity and Eliashberg equations (8 atoms, 324 k-points, 12-point q-mesh, 6,144-point fine k- and q-mesh): 8.1 min on 60 vCPUs (Intel Xeon).", "Together these used 8.2 vCPU-hours."]}}